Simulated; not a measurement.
{"formula": "Li4RuSbO6", "space_group": "C2", "property": "Mössbauer parameters", "of": {"nucleus": "99Ru"}, "method": {"name": "r²SCAN", "program": "dft", "known_error": "In our tests its isomer shifts missed 11 measured ones by 0.06 mm/s on average, of a range of 1.9."}, "notes": ["The parameters are for atoms at rest. Velocities are for the γ ray of 89.4 keV. The coupling is eQVzz, for the excited level's tabulated quadrupole moment Q of +231 mb (Stone, IAEA, INDC(NDS)-0833, 2021).", "The hyperfine field rests on the calculated magnetic order, leaves out its orbital and dipolar parts, which can be as large, and isn't given as a value. In our tests on two oxides, with parallel spins, it was 0.9 and 2.9 times the measured one.", "The isomer shift is against Ru metal, from the density at the nucleus by a straight line that is fitted to the measured shifts of 11 sites. Four of those are complex ions, which we calculated in salts of our own choice. We haven't compared this nucleus's calculated couplings with measured ones.", "Spin–orbit coupling is left out, which can move the gradients at and beside Sb. In our tests it moved some heavy elements' by next to nothing, and Bi's in Bi₂Se₃ by over half.", "The gradients are those of the magnetic state, whose order, uneven filling of the orbitals or slight distortion can give a site a gradient or an asymmetry that the structure's symmetry forbids.", "The gradient at Ru depends on how its open d shell is filled, which spin–orbit coupling, left out here, can change. In our tests on four salts of Fe with nearly degenerate d orbitals, the splittings were mostly 1.6 to 3 times too large.", "The remaining notes are on the crystal's structure and ground state.", "The magnetic orders were compared without spin–orbit coupling, which is strong on Ru, and can change which is lowest.", "r²SCAN can choose the wrong magnetic order, or give one to a crystal that really has none."], "caution": "The crystal's structure or ground state is in some doubt; see the notes after the results.", "values": {"sites": {"Ru": {"isomer_shift_mm_per_s": -0.58, "quadrupole_coupling_mm_per_s": -1.43, "Vzz_1e21_V_per_m2": -18.4, "asymmetry": 0.08, "Vzz_axis": "towards a neighbouring O", "contact_hyperfine_field_T": null}}}, "structure": {"cell": {"a": 5.25, "b": 8.98, "c": 5.124, "beta": 110.16}, "sites": [["Li", "2a", 0, 0, 0], ["Li", "2a", 0, 0.3185, 0], ["Li", "2a", 0, 0.6849, 0], ["Li", "2b", 0, 0.1678, 0.5], ["Ru", "2b", 0, 0.8356, 0.5], ["Sb", "2b", 0, 0.4986, 0.5], ["O", "4c", 0.2299, 0.6612, 0.7344], ["O", "4c", 0.2422, 0.3431, 0.7372], ["O", "4c", 0.2431, 0.4914, 0.2719]], "relaxed_in": "r²SCAN", "starting_structure": "a calculated one from the Open Quantum Materials Database"}, "ground_state": {"method": "r²SCAN", "program": "dft", "energy_above_hull_meV_per_atom": 28, "magnetic_order": "antiferromagnetic"}, "notes_on_the_results": {"notes": ["At Ru the calculation gives a contact hyperfine field of size 19.8 T.", "By Löwdin's projections, Ru's d orbitals hold 6.58 electrons, and dxy + dx²−y² − (dxz + dyz)/2 − dz² is −0.68, with z along the axis of Vzz. These counts move charge from anions to cations, so they compare only between sites with like neighbours, and to about 0.03 electron. A positive imbalance makes Vzz more positive, but uneven p orbitals, which aren't counted, often outweigh it.", "The remaining notes are on the crystal's structure and ground state.", "Without a U, the gap in r²SCAN of a compound with moments on an open d shell can be several times too narrow."]}, "run_times": {"this_property": ["r²SCAN single point with electric field gradients (24 atoms, 196 k-points, spin-polarised): 2.2 min on 16 vCPUs (Intel Xeon).", "r²SCAN single point (24 atoms, 196 k-points, spin-polarised): 61 s on 16 vCPUs (Intel Xeon).", "Together these used 51 vCPU-minutes."]}}